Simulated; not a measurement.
{"formula": "Ti3MoZn", "space_group": "Cmcm", "property": "optical response and colour of a metal", "method": {"name": "r²SCAN", "program": "dft", "known_error": "In our tests on 21 metals, its reflectance near 633 nm missed the measured one by 4 percentage points in the median, but by 19 to 28 in copper, TiN and AuAl₂, and in an earlier test by 38 in VN."}, "notes": ["The spectrum is that of independent particles, without local fields or spin–orbit coupling. The free electrons' damping isn't calculated, but taken as 0.1 eV. The transitions between bands are smeared by 0.1 eV, and their lifetimes, which would smooth peaks and dips, are left out.", "A reflectance is a flat surface's at normal incidence, and the colour is that of its mirror reflection in daylight. They and ε are means over polarisations. The film is free-standing and has that mean ε, and the sunlight is AM1.5G. The sphere is far smaller than the wavelength, and a value for a range is a mean over photon energy.", "The lowest plasmon is taken as the first energy at which ε₁ rises through zero with an ε₂ under 2, or under 5 if that zero is sharp. The strongest peak of energy loss can lie far higher. Over 8 eV ε₁ often grazes zero, so the plasmon can be many eV wide, and another zero could have counted. Its energy hasn't been tested against measurement."], "structure": {"cell": {"a": 4.337, "b": 16.748, "c": 4.342}, "sites": [["Ti", "4c", 0, 0.0549, 0.25], ["Ti", "4c", 0, 0.2499, 0.25], ["Ti", "4c", 0, 0.4442, 0.25], ["Mo", "4c", 0, 0.8461, 0.25], ["Zn", "4c", 0, 0.6541, 0.25]], "relaxed_in": "r²SCAN", "starting_structure": "a calculated one from the Alexandria database"}, "values": {"unscreened_plasma_energy_of_free_electrons_eV": 2.55, "least_unscreened_plasma_energy_over_polarisations_eV": 2.14, "polarisation_of_plasmon_and_onset": "along a", "lowest_plasmon_eV": 17.04, "interband_onset_eV": null, "reflectance_percent": {"450 nm": 57, "550 nm": 60, "633 nm": 62, "650 nm": 62}, "permittivity_at_633_nm": {"ε1": -3.5, "ε2": 29}, "interband_ε2": {"0.5 eV": 97, "0.75 eV": 59, "1 eV": 49, "1.25 eV": 43, "1.5 eV": 41, "2 eV": 28, "3 eV": 20, "5 eV": 7.7}, "plasmonic_quality_−ε1/ε2_at_633_nm": 0.12, "colour_CIELAB": {"L*": 82, "a*": 1, "b*": 2, "C*": 2}, "sunlight_absorbed_by_an_opaque_piece_percent": 37, "daylight_through_a_10_nm_film_percent": 16, "width_of_hyperbolic_range_eV": 0.0, "absorption_of_a_small_sphere_in_water_um2_per_um3": {"400 to 700 nm": 11, "700 to 1350 nm": 3.4}, "mean_interband_ε2_from_800_to_2500_nm": 54}, "ground_state": {"method": "r²SCAN", "program": "dft", "energy_above_hull_meV_per_atom": 29, "magnetic_order": "none"}, "notes_on_the_results": {"notes": ["The free electrons' plasma energy is 2.55 eV (2.8 along a, 2.1 along b and 2.6 along c). The plasmon is given for light polarised along a, where the crystal conducts best. That polarisation's ε₁ first rises through zero at 0.35 eV, but with an ε₂ of 124 that is too damped to count as a plasmon. The lowest zero that is sharp, or has little loss, is the plasmon at 17.04 eV.", "For light polarised along a, the ε₂ of the transitions between bands is already over 1 at 0.3 eV, the lowest energy that is looked at, so no onset is given. A clear window, in which it stays under 1 just above the plasmon, is looked for only where the plasmon lies under 5 eV.", "At 633 nm, depending on the polarisation, it reflects 61% along a, 61% along b and 64% along c, a contrast of 3 points.", "The absorption of a small sphere of it in water has no strong, clear peak between 0.5 and 5 eV, but rises to 63 μm² per μm³ by 5 eV. The sphere's plasmon needs ε₁ near −3.5 and a small ε₂.", "From 0.47 eV to 1.13 eV, ε₁ is negative for one polarisation and positive for another, and that is the widest of several such stretches. But to count as hyperbolic it has to be larger in size than ε₂ in both, and no such range is 0.05 eV wide. Within that stretch it comes nearest at 0.67 eV, where ε is 6.3 + 64i along a, −15 + 80i along b and 12 + 61i along c."]}, "run_times": {"this_property": ["r²SCAN single point with independent-particle optics (10 atoms, 384 k-points, 192-point k-mesh for the optics, 151 bands, k·p interpolation between the k-points): 2.0 min on 4 vCPUs (AMD EPYC)."]}}